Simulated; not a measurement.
{"formula": "Ga2SeS2", "space_group": "Cc", "property": "Bader charges", "method": {"name": "r²SCAN, with Bader's analysis of the density", "program": "our DFT code", "known_error": "In our tests on over 100 crystals, our DFT code's and VASP's mean charges of an element differed by 0.01 e in the median, and by about 0.3 e at most, in perchlorates, where our DFT code's match a calculation with all the electrons."}, "notes": ["Sites are numbered by element in the order of the structure's list, and are given only where an element's atoms differ by 0.05 e or more.", "A Bader charge is not an oxidation state: in a salt it's usually smaller, and in an alloy it also counts how the atoms share the space.", "Our own script averages the atoms' charges, and gives any maximum of the density on a bond between two like atoms of a non-metal or metalloid to those atoms.", "The remaining notes are on the crystal's structure and ground state.", "The gap in r²SCAN is typically 20 to 30% too narrow, by our tests."], "structure": {"cell": {"a": 11.375, "b": 6.634, "c": 7.21, "beta": 121.1}, "sites": [["Ga", "4a", 0, 0.0601, 0], ["Ga", "4a", 0.1631, 0.3959, 0.4982], ["Se", "4a", 0.0225, 0.4151, 0.106], ["S", "4a", 0.2011, 0.0909, 0.6407], ["S", "4a", 0.3643, 0.4217, 0.123]], "relaxed_in": "r²SCAN", "starting_structure": "a calculated one from the Open Quantum Materials Database"}, "values": {"mean_charges_e": {"Ga": 1.24, "Se": -0.72, "S": -0.88}, "charges_of_unlike_sites_e": {"Ga1": 1.27, "Ga2": 1.21}, "mean_basin_volumes_Å3": {"Ga": 13.3, "Se": 31.4, "S": 29.3}}, "ground_state": {"method": "r²SCAN", "program": "our DFT code", "energy_above_hull_meV_per_atom": 2, "magnetic_order": "none"}, "run_times": {"this_property": ["Our DFT code, r²SCAN single point with Bader charges (10 atoms, 160 k-points): 26 s on 4 vCPUs (AMD EPYC)."]}}